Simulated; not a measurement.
{"formula": "Ca5Bi3", "space_group": "P6_3/mcm", "property": "Bader charges", "method": {"name": "r²SCAN+rVV10, with Bader's analysis of the density", "program": "our DFT code", "known_error": "In our tests on over 100 crystals, our DFT code's and VASP's mean charges of an element differed by 0.01 e in the median, and by about 0.3 e at most, in perchlorates, where our DFT code's match a calculation with all the electrons."}, "notes": ["Sites are numbered by element in the order of the structure's list, and are given only where an element's atoms differ by 0.05 e or more.", "A Bader charge is not an oxidation state: in a salt it's usually smaller, and in an alloy it also counts how the atoms share the space.", "Our own script averages the atoms' charges, and gives any maximum of the density on a bond between two like atoms of a non-metal or metalloid to those atoms.", "Electrons between the atoms, as in an electride, count as an atom's unless the density has a maximum there.", "The values leave out spin–orbit coupling.", "The remaining notes are on the crystal's structure and ground state.", "r²SCAN+rVV10 can give a metal moments that are too large, or that the real one lacks, and can choose the wrong order."], "caution": "The crystal's structure or ground state is in some doubt; see the notes after the results.", "structure": {"cell": {"a": 9.161, "c": 7.05}, "sites": [["Ca", "4d", "1/3", "2/3", 0], ["Ca", "6g", 0.2498, 0, 0.25], ["Bi", "6g", 0.6105, 0, 0.25]], "relaxed_in": "r²SCAN+rVV10", "starting_structure": "a calculated one from the Materials Cloud three-dimensional crystals database, as copied in the data set Massive Atomic Diversity"}, "values": {"mean_charges_e": {"Ca": 1.3, "Bi": -2.12}, "charges_of_unlike_sites_e": {"Ca1": 1.35, "Ca2": 1.26}, "mean_basin_volumes_Å3": {"Ca": 17.5, "Bi": 55.2}, "electrons_outside_the_atoms_per_formula_unit": 0.12}, "ground_state": {"method": "r²SCAN+rVV10", "program": "our DFT code", "energy_above_hull_meV_per_atom": 11, "magnetic_order": "ferromagnetic"}, "notes_on_the_results": {"notes": ["The density has maxima away from the nuclei, whose 0.12 electrons per formula unit belong to no atom.", "The remaining notes are on the crystal's structure and ground state.", "The crystal lies 11 meV per atom above another structure of this formula, one from the Materials Project in space group Pnma."]}, "run_times": {"this_property": ["Our DFT code, r²SCAN+rVV10 single point with Bader charges (16 atoms, 252 k-points, spin-polarised): 55 s on 16 vCPUs (AMD EPYC)."]}}